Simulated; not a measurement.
{"formula": "Sr2OsO5", "space_group": "Pnma", "property": "electric field gradients and quadrupole couplings", "method": {"name": "r²SCAN", "program": "dft", "known_error": "These runs use the DFT code's usual PAW data, as the ground state did."}, "notes": ["The gradients are for atoms at rest. Vzz is the tensor's principal value of largest size. A coupling is the size of eQVzz/h, for the isotope's tabulated quadrupole moment Q (Stone, IAEA, INDC(NDS)-0833, 2021). A site's number counts its element's sites in the structure's order.", "Spin–orbit coupling is left out, which can move the gradients at and beside Os. In our tests it moved some heavy elements' by next to nothing, and Bi's in Bi₂Se₃ by over half.", "We haven't compared a gradient at Os with measurement, so the known error doesn't cover it.", "The gradient at Os depends on how its open d shell is filled, which spin–orbit coupling, left out here, can change. In our tests on four salts of Fe with nearly degenerate d orbitals, the splittings were mostly 1.6 to 3 times too large.", "The remaining notes are on the crystal's structure and ground state.", "The ground state's band edges weren't searched for again with spin–orbit coupling, so its gap with that may be too wide. The ground state's two gaps alone don't show whether spin–orbit coupling has inverted the bands.", "The magnetic orders were compared without spin–orbit coupling, which is strong on Os, and can change which is lowest.", "r²SCAN can choose the wrong magnetic order, or give one to a crystal that really has none."], "caution": "Some of these results are doubtful; see the notes after them.", "values": {"sites": {"Sr1": {"Vzz_1e21_V_per_m2": -6.65, "asymmetry": 0.43, "isotope": "87Sr", "quadrupole_coupling_size_MHz": 49.0, "highest_NQR_line_MHz": 8.05}, "Sr2": {"Vzz_1e21_V_per_m2": 7.27, "asymmetry": 0.88, "isotope": "87Sr", "quadrupole_coupling_size_MHz": 53.6, "highest_NQR_line_MHz": 8.35}, "Os": {"Vzz_1e21_V_per_m2": 16.0, "asymmetry": 0.85, "Vzz_axis": "towards a neighbouring O", "isotope": "189Os", "quadrupole_coupling_size_MHz": 332, "highest_NQR_line_MHz": 185}, "O1": {"Vzz_1e21_V_per_m2": 8.08, "asymmetry": 0.43, "isotope": "17O", "quadrupole_coupling_size_MHz": 5.0, "highest_NQR_line_MHz": 1.45}, "O2": {"Vzz_1e21_V_per_m2": 5.17, "asymmetry": 0.49, "isotope": "17O", "quadrupole_coupling_size_MHz": 3.2, "highest_NQR_line_MHz": 0.921}, "O3": {"Vzz_1e21_V_per_m2": 4.99, "asymmetry": 0.72, "isotope": "17O", "quadrupole_coupling_size_MHz": 3.09, "highest_NQR_line_MHz": 0.855}, "O4": {"Vzz_1e21_V_per_m2": 5.32, "asymmetry": 0.68, "isotope": "17O", "quadrupole_coupling_size_MHz": 3.29, "highest_NQR_line_MHz": 0.918}}}, "structure": {"cell": {"a": 7.198, "b": 5.419, "c": 11.087}, "sites": [["Sr", "4c", 0.0121, 0.25, 0.219], ["Sr", "4c", 0.3396, 0.25, 0.9169], ["Os", "4c", 0.3253, 0.25, 0.561], ["O", "4a", 0, 0, 0], ["O", "4c", 0.2151, 0.25, 0.3969], ["O", "4c", 0.4618, 0.25, 0.7064], ["O", "8d", 0.1678, 0.0019, 0.611]], "relaxed_in": "r²SCAN", "starting_structure": "a calculated one from the Materials Cloud three-dimensional crystals database, as copied in the data set Massive Atomic Diversity"}, "ground_state": {"method": "r²SCAN", "program": "dft", "energy_above_hull_meV_per_atom": 18, "magnetic_order": "antiferromagnetic"}, "notes_on_the_results": {"notes": ["By Löwdin's projections in the DFT code, Os's d orbitals hold 5.64 electrons, and dxy + dx²−y² − (dxz + dyz)/2 − dz² is +0.23, with z along the axis of Vzz. These counts move charge from anions to cations, so they compare only between sites with like neighbours, and to about 0.03 electron. A positive imbalance makes Vzz more positive, but uneven p orbitals, which aren't counted, often outweigh it.", "The gradients are those of the magnetic state, whose order, uneven filling of the orbitals or slight distortion can give a site a gradient or an asymmetry that the structure's symmetry forbids. Where it makes a site's atoms differ, the largest is given. Vzz runs from +6.03 to +8.08 at O1 and from +3.63 to +5.32 at O4. An NQR line leaves out the hyperfine field of that order, which would split it.", "Where the asymmetry is near 1, Vzz's sign and axis say little.", "The remaining notes are on the crystal's structure and ground state.", "The crystal lies 18 meV per atom above another structure of this formula, one from our own calculations in space group C2/m.", "In its magnetic order, a distortion strains the crystal by up to 0.2% and shifts atoms by up to 0.06 Å, which is averaged out in the structure that is given.", "Without a U, the gap in r²SCAN of a compound with moments on an open d shell can be several times too narrow."]}, "run_times": {"this_property": ["r²SCAN single point with electric field gradients (64 atoms, 48 k-points, spin-polarised): 4.1 min on 16 vCPUs (Intel Xeon).", "r²SCAN single point (64 atoms, 48 k-points, spin-polarised): 3.9 min on 16 vCPUs (AMD EPYC).", "Together these used 2.1 vCPU-hours."]}}